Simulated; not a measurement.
{"formula": "ScN", "space_group": "Fm-3m", "property": "formation and cohesive energy", "units": {"formation energy": "eV per atom", "cohesive energy": "eV per atom"}, "notes": ["The measured volume is a single paper's, mostly at room temperature, and other papers' can differ from it by 1 or 2%.", "These energies are for 0 K, without zero-point motion, and without spin–orbit coupling unless their method names it.", "The starting structure is a measured one from the Crystallography Open Database, with 2 atoms in the primitive cell.", "A method without structure_from relaxed the crystal itself. Its time sums all of its runs on this crystal, with any search of magnetic orders. A method with structure_from starts from that ground state, whose runs its time leaves out, and so does one with relaxed_again_from, which then relaxes the crystal by its own method. Runs on elements and free atoms, which many crystals share, are mostly left out too. Machines differ, so like runs' times can differ severalfold. K-points are counted before symmetry."], "calculated": {"learned potentials": [{"method": "MACE-MPA-0 (a learned potential that was trained on PBE), at its own relaxed structure and not DFT's", "program": "UPET 0.3.1; MACE 0.3.16; ASE 3.30", "values": {"formation energy": -1.906}, "vCPU_hours": 0.21, "longest_run": "The learned potentials MACE-MPA-0, PET-MAD, PET-OMat and PET-OMATPES, relaxation in each (73 atoms): 85 s on 4 vCPUs (Intel Xeon)", "time_is_shared_with": ["PET-MAD", "PET-OMATPES", "PET-OMat"]}, {"method": "PET-MAD (a learned potential that was trained on r²SCAN), at its own relaxed structure and not DFT's", "program": "UPET 0.3.1; MACE 0.3.16; ASE 3.30", "values": {"formation energy": -2.204}, "vCPU_hours": 0.21, "longest_run": "The learned potentials MACE-MPA-0, PET-MAD, PET-OMat and PET-OMATPES, relaxation in each (73 atoms): 85 s on 4 vCPUs (Intel Xeon)", "time_is_shared_with": ["PET-OMATPES", "PET-OMat", "MACE-MPA-0"]}, {"method": "PET-OMat (a learned potential that was trained on PBE), at its own relaxed structure and not DFT's", "program": "UPET 0.3.1; MACE 0.3.16; ASE 3.30", "values": {"formation energy": -1.914}, "vCPU_hours": 0.21, "longest_run": "The learned potentials MACE-MPA-0, PET-MAD, PET-OMat and PET-OMATPES, relaxation in each (73 atoms): 85 s on 4 vCPUs (Intel Xeon)", "time_is_shared_with": ["PET-MAD", "PET-OMATPES", "MACE-MPA-0"]}, {"method": "PET-OMATPES (a learned potential that was trained on r²SCAN), at its own relaxed structure and not DFT's", "program": "UPET 0.3.1; MACE 0.3.16; ASE 3.30", "values": {"formation energy": -2.157}, "vCPU_hours": 0.21, "longest_run": "The learned potentials MACE-MPA-0, PET-MAD, PET-OMat and PET-OMATPES, relaxation in each (73 atoms): 85 s on 4 vCPUs (Intel Xeon)", "time_is_shared_with": ["PET-MAD", "PET-OMat", "MACE-MPA-0"]}], "the local density approximation": [{"method": "LDA", "program": "our DFT code", "notes": ["Its PAW files were made for PBE, and in tests two programs' LDA formation energies typically differed by 0.01 eV per atom, and by 0.02 in oxides."], "values": {"formation energy": -2.299}, "volume_above_measured_percent": -4.8, "vCPU_hours": 0.026, "longest_run": "Our DFT code, LDA single point with band energies (2 atoms, 2,000 k-points, bands at 897 k-points): 4 s on 4 vCPUs (AMD EPYC)"}], "GGAs": [{"method": "AM05", "program": "VASP 6.6.1", "notes": ["H₂ and N₂ may have been run in smaller boxes in this functional, which moves their energies by about 4 and 3 meV per atom."], "values": {"formation energy": -1.959}, "volume_above_measured_percent": -2.3}, {"method": "BLYP", "program": "our DFT code", "values": {"formation energy": -1.921}, "volume_above_measured_percent": 3.5, "vCPU_hours": 0.02, "longest_run": "Our DFT code, BLYP relaxation (2 atoms, 9×9×9 k-mesh, 5 steps): 3 s on 4 vCPUs (AMD EPYC)"}, {"method": "PBE", "program": "VASP 6.6.1", "values": {"formation energy": -1.91}, "volume_above_measured_percent": 0.7}, {"method": "PBE", "program": "our DFT code", "values": {"formation energy": -1.902}, "volume_above_measured_percent": 0.8, "vCPU_hours": 0.026, "longest_run": "Our DFT code, PBE relaxation (2 atoms, 16×16×16 k-mesh, 5 steps): 3 s on 4 vCPUs (AMD EPYC)"}, {"method": "PBEsol", "program": "our DFT code", "values": {"formation energy": -2.074}, "volume_above_measured_percent": -2.2, "vCPU_hours": 0.027, "longest_run": "Our DFT code, PBEsol single point with band energies (2 atoms, 2,000 k-points, bands at 897 k-points): 4 s on 4 vCPUs (AMD EPYC)"}, {"method": "PBEsol", "program": "VASP 6.6.1", "values": {"formation energy": -2.086}, "volume_above_measured_percent": -2.3}, {"method": "revPBE", "program": "our DFT code", "values": {"formation energy": -1.747}, "volume_above_measured_percent": 2.4, "vCPU_hours": 0.029, "longest_run": "Our DFT code, revPBE relaxation (2 atoms, 21×21×21 k-mesh, 3 steps): 4 s on 4 vCPUs (AMD EPYC)", "notes_on_the_results": {"notes": ["Its formation energy is from hcp Sc (space group P6_3/mmc, ferromagnetic in revPBE, unlike the real metal) and N₂ molecules."]}}, {"method": "RPBE", "program": "our DFT code", "notes": ["Its formation energy is from hcp Sc (space group P6_3/mmc, ferromagnetic in RPBE, unlike the real metal) and N₂ molecules."], "values": {"formation energy": -1.719}, "volume_above_measured_percent": 3.0, "vCPU_hours": 0.022, "longest_run": "Our DFT code, RPBE relaxation (2 atoms, 21×21×21 k-mesh, 3 steps): 4 s on 4 vCPUs (AMD EPYC)"}], "GGAs with dispersion forces": [{"method": "BEEF-vdW", "program": "VASP 6.6.1", "values": {"formation energy": -1.885}, "volume_above_measured_percent": 1.1, "notes_on_the_results": {"notes": ["Its formation energy is from hcp Sc (space group P6_3/mmc, ferromagnetic in BEEF-vdW, unlike the real metal) and N₂ molecules."]}}, {"method": "optB86b-vdW", "program": "VASP 6.6.1", "values": {"formation energy": -2.157}, "volume_above_measured_percent": -0.9}, {"method": "optB88-vdW", "program": "VASP 6.6.1", "values": {"formation energy": -2.188}, "volume_above_measured_percent": 0.0}, {"method": "PBE+D3", "program": "our DFT code", "values": {"formation energy": -2.07}, "volume_above_measured_percent": -1.9, "vCPU_hours": 0.028, "longest_run": "Our DFT code, PBE+D3 relaxation (2 atoms, 21×21×21 k-mesh, 4 steps): 4 s on 4 vCPUs (AMD EPYC)"}, {"method": "rev-vdW-DF2", "program": "VASP 6.6.1", "values": {"formation energy": -2.129}, "volume_above_measured_percent": -0.8}, {"method": "revPBE+D3", "program": "our DFT code", "values": {"formation energy": -2.078}, "volume_above_measured_percent": -2.8, "vCPU_hours": 0.03, "longest_run": "Our DFT code, revPBE+D3 relaxation (2 atoms, 21×21×21 k-mesh, 4 steps): 4 s on 4 vCPUs (AMD EPYC)"}, {"method": "rVV10", "program": "VASP 6.6.1", "values": {"formation energy": -2.034}, "volume_above_measured_percent": 2.0}, {"method": "vdW-DF-cx", "program": "VASP 6.6.1", "values": {"formation energy": -2.152}, "volume_above_measured_percent": -1.7}, {"method": "vdW-DF2", "program": "VASP 6.6.1", "values": {"formation energy": -2.022}, "volume_above_measured_percent": 5.2}, {"method": "vdW-DF3-opt2", "program": "VASP 6.6.1", "values": {"formation energy": -2.164}, "volume_above_measured_percent": -1.2}, {"method": "BEEF-vdW, with its ensemble's spread", "program": "VASP 6.6.1", "relaxed_again_from": "r²SCAN", "uncertainty_of_the_calculation": {"formation energy": 0.26}, "values": {"formation energy": -1.885}}], "meta-GGAs": [{"method": "LAK", "program": "VASP 6.6.1", "notes": ["Its formation energy is from hcp Sc (space group P6_3/mmc, ferromagnetic in LAK, unlike the real metal) and N₂ molecules."], "values": {"formation energy": -2.056}, "volume_above_measured_percent": 1.9}, {"method": "MS2", "program": "VASP 6.6.1", "values": {"formation energy": -2.046}, "volume_above_measured_percent": -0.4, "notes_on_the_results": {"notes": ["Its formation energy is from hcp Sc (space group P6_3/mmc, ferromagnetic in MS2, unlike the real metal) and N₂ molecules."]}}, {"method": "revTPSS", "program": "VASP 6.6.1", "notes": ["In our tests this functional took one or more elements, which it isn't run on, to energies that seem too low by over 0.1 eV per atom. A compound could do the same."], "values": {"formation energy": -2.041}, "volume_above_measured_percent": 0.0}, {"method": "r²SCAN", "program": "our DFT code", "notes": ["Its formation energy is from hcp Sc (space group P6_3/mmc, ferromagnetic in r²SCAN, unlike the real metal; the moments lower it by about 40 meV per atom) and N₂ molecules."], "values": {"formation energy": -2.18, "cohesive energy": 6.59}, "volume_above_measured_percent": -0.1, "vCPU_hours": 0.019, "longest_run": "Our DFT code, r²SCAN single point with band energies (2 atoms, 10×10×10 k-mesh, bands at 177 k-points): 3 s on 4 vCPUs (AMD EPYC)"}, {"method": "r²SCAN", "program": "VASP 6.6.1", "notes": ["Its formation energy is from hcp Sc (space group P6_3/mmc, ferromagnetic in r²SCAN, unlike the real metal; the moments lower it by about 40 meV per atom) and N₂ molecules."], "values": {"formation energy": -2.181, "cohesive energy": 6.58}, "volume_above_measured_percent": -0.1}, {"method": "r²SCAN", "program": "ABINIT 10.8.3", "notes": ["Its formation energy is from hcp Sc (space group P6_3/mmc, ferromagnetic in r²SCAN, unlike the real metal; the moments lower it by about 40 meV per atom) and N₂ molecules.", "With this program's PAW files, the formation energies of some oxides, nitrides and fluorides lay 0.04 to 0.07 eV per atom from another program's in tests."], "values": {"formation energy": -2.161}, "volume_above_measured_percent": 0.5}, {"method": "r²SCAN+D3", "program": "our DFT code", "notes": ["Its formation energy is from hcp Sc (space group P6_3/mmc, ferromagnetic in r²SCAN+D3, unlike the real metal; the moments lower it by about 40 meV per atom) and N₂ molecules."], "values": {"formation energy": -2.263}, "volume_above_measured_percent": -1.3, "vCPU_hours": 0.022, "longest_run": "Our DFT code, r²SCAN+D3 relaxation (2 atoms, 9×9×9 k-mesh, 4 steps): 3 s on 4 vCPUs (AMD EPYC)"}, {"method": "r²SCAN+D4", "program": "our DFT code", "notes": ["Its formation energy is from hcp Sc (space group P6_3/mmc, ferromagnetic in r²SCAN+D4, unlike the real metal; the moments lower it by about 40 meV per atom) and N₂ molecules."], "values": {"formation energy": -2.27}, "volume_above_measured_percent": -1.1, "vCPU_hours": 0.021, "longest_run": "Our DFT code, r²SCAN+D4 relaxation (2 atoms, 9×9×9 k-mesh, 4 steps): 3 s on 4 vCPUs (AMD EPYC)"}, {"method": "r²SCAN+rVV10", "program": "our DFT code", "notes": ["Its formation energy is from hcp Sc (space group P6_3/mmc, ferromagnetic in r²SCAN+rVV10, unlike the real metal; the moments lower it by about 40 meV per atom) and N₂ molecules."], "values": {"formation energy": -2.257, "cohesive energy": 6.76}, "volume_above_measured_percent": -0.7, "vCPU_hours": 0.022, "longest_run": "Our DFT code, r²SCAN+rVV10 relaxation (2 atoms, 9×9×9 k-mesh, 4 steps): 3 s on 4 vCPUs (AMD EPYC)"}, {"method": "SCAN", "program": "VASP 6.6.1", "notes": ["Its formation energy is from hcp Sc (space group P6_3/mmc, ferromagnetic in SCAN, unlike the real metal) and N₂ molecules."], "values": {"formation energy": -2.203}, "volume_above_measured_percent": -0.5}], "hybrid functionals": [{"method": "B3LYP", "program": "our DFT code", "values": {"formation energy": -2.111}, "volume_above_measured_percent": 1.5, "vCPU_hours": 0.11, "longest_run": "Our DFT code, B3LYP single point with band energies (2 atoms, 9×9×9 k-mesh, bands at 1 k-point): 9 s on 16 vCPUs (AMD EPYC)", "notes_on_the_results": {"notes": ["Its formation energy is from hcp Sc (space group P6_3/mmc, ferromagnetic in the lowest state that our search found in B3LYP, unlike the real metal) and N₂ molecules."]}}, {"method": "HSE06", "program": "our DFT code", "notes": ["Its formation energy is from hcp Sc (space group P6_3/mmc, ferromagnetic in the lowest state that our search found in HSE06, unlike the real metal; the moments lower it by about 60 meV per atom) and N₂ molecules."], "values": {"formation energy": -2.069}, "volume_above_measured_percent": -0.7, "vCPU_hours": 0.073, "longest_run": "Our DFT code, HSE06 relaxation (2 atoms, 7×7×7 k-mesh, 5 steps): 7 s on 16 vCPUs (Intel Xeon)"}, {"method": "HSE06", "program": "VASP 6.6.1", "notes": ["Its formation energy is from hcp Sc (space group P6_3/mmc, ferromagnetic in the lowest state that our search found in HSE06, unlike the real metal; the moments lower it by about 60 meV per atom) and N₂ molecules."], "values": {"formation energy": -2.077}, "volume_above_measured_percent": -0.7}, {"method": "HSE06+D3", "program": "our DFT code", "values": {"formation energy": -2.265}, "volume_above_measured_percent": -3.9, "vCPU_hours": 0.072, "longest_run": "Our DFT code, HSE06 single point with band energies (2 atoms, 9×9×9 k-mesh, bands at 1 k-point): 6 s on 16 vCPUs (Intel Xeon)", "notes_on_the_results": {"notes": ["Its formation energy is from hcp Sc (space group P6_3/mmc, ferromagnetic in the lowest state that our search found in HSE06+D3, unlike the real metal; the moments lower it by about 60 meV per atom) and N₂ molecules."]}}, {"method": "HSEsol", "program": "our DFT code", "notes": ["Its formation energy is from hcp Sc (space group P6_3/mmc, ferromagnetic in the lowest state that our search found in HSEsol, unlike the real metal) and N₂ molecules."], "values": {"formation energy": -2.21}, "volume_above_measured_percent": -2.7, "vCPU_hours": 0.1, "longest_run": "Our DFT code, HSEsol relaxation (2 atoms, 7×7×7 k-mesh, 4 steps): 11 s on 16 vCPUs (AMD EPYC)"}, {"method": "PBE0", "program": "our DFT code", "notes": ["Its formation energy is from hcp Sc (space group P6_3/mmc, ferromagnetic in the lowest state that our search found in PBE0, unlike the real metal) and N₂ molecules."], "values": {"formation energy": -2.078}, "volume_above_measured_percent": -0.8, "vCPU_hours": 0.099, "longest_run": "Our DFT code, PBE0 relaxation (2 atoms, 7×7×7 k-mesh, 5 steps): 6 s on 16 vCPUs (AMD EPYC)"}, {"method": "r²SCAN0", "program": "our DFT code", "values": {"formation energy": -2.252}, "volume_above_measured_percent": -1.0, "vCPU_hours": 0.15, "longest_run": "Our DFT code, r²SCAN0 single point with band energies (2 atoms, 9×9×9 k-mesh, bands at 1 k-point): 17 s on 16 vCPUs (AMD EPYC)", "notes_on_the_results": {"notes": ["Its formation energy is from hcp Sc (space group P6_3/mmc, ferromagnetic in the lowest state that our search found in r²SCAN0, unlike the real metal) and N₂ molecules."]}}, {"method": "r²SCANh", "program": "our DFT code", "values": {"formation energy": -2.21}, "volume_above_measured_percent": -0.5, "vCPU_hours": 0.094, "longest_run": "Our DFT code, r²SCANh single point with band energies (2 atoms, 9×9×9 k-mesh, bands at 1 k-point): 6 s on 16 vCPUs (AMD EPYC)", "notes_on_the_results": {"notes": ["Its formation energy is from hcp Sc (space group P6_3/mmc, ferromagnetic in the lowest state that our search found in r²SCANh, unlike the real metal; the moments lower it by about 75 meV per atom) and N₂ molecules."]}}], "the RPA": [{"method": "RPA", "program": "VASP 6.6.1", "structure_from": "r²SCAN", "uncertainty_of_the_calculation": {"formation energy": 0.03, "cohesive energy": 0.14}, "notes": ["The RPA's orbitals, r²SCAN's and not PBEsol's, were chosen here partly because they matched measured energies and volumes slightly better, in tests that may have included this crystal."], "values": {"formation energy": -2.1, "cohesive energy": 6.45}}], "quantum Monte Carlo and coupled clusters": [{"method": "AFQMC", "program": "Our DFT code; VASP 6.6.1", "structure_from": "r²SCAN", "uncertainty_of_the_calculation": {"cohesive energy": 0.16}, "notes": ["Our DFT code calculated the energy by auxiliary-field quantum Monte Carlo (AFQMC) for the structure that r²SCAN relaxed, in a supercell of 8 atoms at one k-point, with a basis made from PBEsol's orbitals. VASP carried it to the infinite crystal by the random-phase approximation (RPA) on Hartree–Fock orbitals."], "values": {"cohesive energy": 6.41}}]}, "without_a_value": [{"methods": ["r²SCAN-L in VASP"], "why": "Our set-up doesn't run it."}, {"methods": ["OFR2 in VASP"], "why": "Our set-up doesn't run it."}, {"methods": ["diffusion Monte Carlo on cohesion, on r²SCAN in our DFT code, using Quantum ESPRESSO 7.5 only for DFT steps"], "why": "It gave no result. The calculation failed on ScN in Fm-3m. It has almost no gap in LDA, whose orbitals this tool takes, and the tool is set up only for a clear one."}]}